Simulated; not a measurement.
{"formula": "Ti8NiSn2", "space_group": "Cm", "property": "plasma frequency and Fermi velocity", "method": {"name": "r²SCAN", "program": "The DFT code and BoltzTraP2 26.3.1", "known_error": "In our tests on 28 metals, its plasma frequencies missed the measured ones by 13% in the median and were mostly too high, most of all in the magnets Fe and FeSn, at 1.7 and 2.6 times the measured."}, "notes": ["BoltzTraP2 interpolated the bands from 858 irreducible k-points. The sums over the Fermi surface are at 300 K, without spin–orbit coupling. The plasma frequency is Drude's, unscreened. All electrons are taken to have one mean free path λ, which isn't calculated. Correlations that make electrons heavier are left out.", "These are the figures of the magnetic order that is given, and can change much with that order.", "The remaining notes are on the crystal's structure and ground state.", "r²SCAN can give a metal moments that are too large, or that the real one lacks, and can choose the wrong order."], "caution": "The crystal's structure or ground state is in some doubt; see the notes after the results.", "values": {"plasma_frequency_eV": 1.3, "rms_fermi_velocity_1e5_m_per_s": 1.58, "resistivity_times_mean_free_path_1e-16_ohm_m2": 49.6, "lowest_plasma_frequency_eV": 1.15, "highest_plasma_frequency_eV": 1.51, "resistivity_times_mean_free_path_along_best_axis_1e-16_ohm_m2": 37.2, "resistivity_times_mean_free_path_along_worst_axis_1e-16_ohm_m2": 62.4, "spin_polarisation_of_current_percent": -30}, "structure": {"cell": {"a": 15.105, "b": 4.66, "c": 5.401, "beta": 91.28}, "sites": [["Ti", "2a", 0, 0, 0], ["Ti", "2a", 0.0671, 0, 0.5504], ["Ti", "2a", 0.1838, 0, 0.0928], ["Ti", "2a", 0.373, 0, 0.1449], ["Ti", "2a", 0.457, 0, 0.6931], ["Ti", "2a", 0.6463, 0, 0.7693], ["Ti", "2a", 0.7594, 0, 0.3103], ["Ti", "2a", 0.8352, 0, 0.8444], ["Ni", "2a", 0.9127, 0, 0.3703], ["Sn", "2a", 0.2611, 0, 0.6163], ["Sn", "2a", 0.5678, 0, 0.2425]], "relaxed_in": "r²SCAN", "starting_structure": "a calculated one from the Alexandria database"}, "ground_state": {"method": "r²SCAN", "program": "dft", "energy_above_hull_meV_per_atom": 67, "magnetic_order": "ferrimagnetic", "kind_of_order_is_decided_in_this_method": false}, "notes_on_the_results": {"notes": ["The plasma frequency is 1.51 eV along b, 1.21 at 3° from c and 1.15 at 3° from the normal to the bc plane, with a root mean square of 1.30.", "The resistivity times λ is 37.2 × 10⁻¹⁶ Ω m² along b, 56.8 at 16° from c and 62.4 at 16° from the normal to the bc plane, with a harmonic mean of 49.6.", "The mean plasma frequency is 0.77 eV for the majority spin and 1.05 eV for the minority spin, which add in squares. In these sums the two spins have 0.13 and 0.32 states per eV and atom, with root-mean-square velocities of 1.77 and 1.50 × 10⁵ m/s. With one relaxation time, the current's spin polarisation is 30%, in favour of the minority spin.", "The remaining notes are on the crystal's structure and ground state.", "The crystal's relaxation began in space group C2/m with 11 atoms in the primitive cell, and didn't keep that symmetry.", "The magnetic order is undecided, since the lowest states are too close to rank with confidence."]}, "run_times": {"this_property": ["r²SCAN single point with band energies, 6 runs (11 atoms, 576 k-points, spin-polarised): from 67 s to 2.5 min (both of those: bands at 320 k-points) on 16 vCPUs, summing to 10 min.", "BoltzTraP2, band interpolation and Boltzmann transport, 3 runs (11 atoms, 14 bands): from 4 s (113 irreducible k-points) to 7 s (858 irreducible k-points) on 4 vCPUs (AMD EPYC), summing to 16 s.", "Together these used 2.8 vCPU-hours."]}}